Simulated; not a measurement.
{"formula": "SrAu2S2", "space_group": "I4_1/amd", "property": "point defect", "of": {"defect": "Sr on Au's site"}, "method": {"name": "r²SCAN+rVV10 supercell at one k-point, searched from several starting structures in PBEsol, corrected for its size, and set against HSE06's band edges", "program": "VASP 6.6.1, with our DFT code for the band edges and the permittivity, and pydefect 0.10.1 for the correction"}, "notes": ["Charges from +1 to −3 were calculated, in a supercell of 50 atoms whose images lie 11.6 Å apart. There, at one mean-value k-point, away from Γ, VASP relaxed 18 defect structures with PBEsol, and then, with r²SCAN+rVV10, the best at each charge that the defect held. A relaxation stops, often at its first step in the second functional, once it is predicted to gain under 4 meV more in the first or 8 meV in the second, and that gain is counted. One that runs out of steps may have up to 50 meV left. The size correction (after Kumagai and Oba) uses a static permittivity of 10.6 to 13.2 by axis.", "The remaining notes are on the crystal's structure and ground state.", "The gap in r²SCAN+rVV10 is typically 20 to 30% too narrow, by our tests.", "With spin–orbit coupling a gap in r²SCAN+rVV10 is usually too narrow, so it needn't be nearer the real one than the gap without."], "caution": "Some of these results are doubtful; see the notes after them.", "values": {"host_band_gap_eV": 2.43, "stable_charges": [1, 0, -1], "transition_levels": [{"charges": "+1/0", "above_valence_band_eV": 1.77, "below_conduction_band_eV": 0.66}, {"charges": "0/-1", "above_valence_band_eV": 2.24, "below_conduction_band_eV": 0.19}], "formation_energy_with_fermi_level_at_valence_band_top_eV": {"+1": 0.32, "0": 2.1, "-1": 4.34, "-2": 7.0}, "formation_energy_with_fermi_level_in_mid_gap_eV": 1.54, "growth_for_these_energies": {"favours_the_defect": "most", "chemical_potentials_from_elements_at_0_K_eV": {"Sr": -4.8, "Au": 0.0}, "in_equilibrium_with": ["the phases into which the crystal would decompose, in its place", "solid AuS from our own calculations", "solid SrS from the Materials Project"]}, "unpaired_electrons": {"+1": 0, "0": 1, "-1": 0}, "capture_of_a_carrier": {"charge_before": 0, "captures": "hole", "zero_phonon_line_eV": 1.77, "relaxation_energy_eV": 0.27, "mean_phonon_energy_meV": 12, "huang_rhys_factor": null, "classical_barrier_to_nonradiative_capture_eV": 2.08, "emission_peak_if_radiative_eV": 1.5, "emission_width_at_300_K_eV": 0.28}}, "structure": {"origin_choice": 2, "cell": {"a": 6.139, "c": 12.59}, "sites": [["Sr", "4a", 0, 0.75, 0.125], ["Au", "8d", 0, 0, 0.5], ["S", "8e", 0, 0.25, 0.1123]], "relaxed_in": "r²SCAN+rVV10", "starting_structure": "a calculated one, made by putting other elements into a structure from the Materials Project or the Crystallography Open Database and relaxing it with the learned potential PET-OMat"}, "ground_state": {"method": "r²SCAN+rVV10", "program": "our DFT code", "energy_above_hull_meV_per_atom": 6, "magnetic_order": "none"}, "notes_on_the_results": {"notes": ["Aligned by the mean electrostatic potential, HSE06's valence-band top lies 0.41 eV below r²SCAN+rVV10's, and its conduction-band bottom 0.23 eV above r²SCAN+rVV10's, whose gap is 1.79 eV with the supercell's settings. These values leave out spin–orbit coupling, which narrows the ground state's gap by 0.19 eV. Unless it is said below, a deep level stays put while those edges move, so its depth changes by that edge's shift.", "At a charge of +1, it has 5 S at 2.85 to 3.01 Å and 3 Au at 3.10 to 3.20 Å, where Au had 2 S at 2.32 Å and 1 Au at 3.07 Å, and lies 1.9 Å off the site, and one Au atom has moved 1.3 Å off its site. At a charge of 0, with one unpaired electron and 57% of the atoms' spin on six Au and two S, it has 5 S at 2.88 to 3.03 Å and 3 Au at 3.35 to 3.39 Å, where Au had 2 S at 2.32 Å and 1 Au at 3.07 Å, and lies 2.1 Å off the site, and 3 Au atoms have moved 1.1 to 1.4 Å off their sites. At a charge of −1, it has 5 S at 2.89 to 3.01 Å and 3 Au at 3.22 to 3.44 Å, where Au had 2 S at 2.32 Å and 1 Au at 3.07 Å, and lies 2.0 Å off the site, and 3 Au atoms have moved 1.1 to 1.4 Å off their sites.", "At a charge of −3 it or the atoms near it can rearrange, but the best such structure that was found misses being stable by 0.52 eV where it comes nearest: it has 6 S at 2.89 to 3.43 Å and 2 Au at 3.08 to 3.53 Å, where Au had 2 S at 2.32 Å and 1 Au at 3.07 Å, and lies 2.1 Å off the site, and 3 Au atoms have moved 1.2 to 1.3 Å off their sites.", "These energies put the crystal 6 meV per atom above its competing phases of other formulas, which is within the functional's error, so it is taken as level with them, which narrows the chemical potentials' range or fixes them.", "At a charge of 0 the defect can capture a hole from the valence-band top, which frees 1.77 eV. The atoms then move, by 12.8 amu^½ Å in mass-weighted distance, and give 0.27 eV to phonons, so the emission peaks at 1.50 eV. Of that relaxation, 0.02 eV is the correction for the cell's size, mostly for the ions' polarisation beyond it. The motion and its forces are only those within the cell. By the forces that set off that motion, the phonons' mean energy is 12 meV, and so the Huang–Rhys factor is 22. That makes the band 0.14 eV wide at half its height in the cold, and 0.28 eV at 300 K. The two states' parabolas cross 2.1 eV up, which is the classical barrier to capture without light. Any error in HSE06's gap passes into these energies. Stiff modes rule the phonons' mean energy, and far softer ones the atoms' motion, so that Huang–Rhys factor can't be trusted. In our tests in GaN, this method's emission peaks were 0.15 to 0.9 eV too low.", "At a charge of −1 and −3 at least one starting structure didn't settle, or rearranged the whole cell, and is left out.", "These numbers aren't settled, and are only for information. With the Fermi level at the valence-band top, the formation energy came out at 9.71 eV at a charge of −3.", "At a charge of −2, where it isn't stable, the last carriers may be the band's own, which only so small a cell holds near the defect. The level (0/−1) lies inside r²SCAN's own conduction band, and would leave the gap if it moved with that edge to HSE06's. At a charge of 0 and −1 it has moved so far that it is really an interstitial beside a vacancy. Only the nearest neighbours are listed, so longer bonds may be left out. HSE06 often makes so wide a gap too narrow, by a few tenths of an eV or, in the widest, by over 2 eV, so levels may lie further from one edge or both than is given, and one just inside the true gap may be missed. The edges' error also passes into the formation energies of charged states, and of those with a shallow or localised carrier."], "on_the_method": {"known_error": "This sort of defect wasn't checked systematically, but donors' levels deeper than 0.1 eV were 0.4 eV from measured ones on average, and anion vacancies' 0.6 eV; formation energies were 0.5 eV off for Schottky and Frenkel pairs, nearly all in halides, and a like calculation of neutral oxygen vacancies was 0.8 eV off."}}, "run_times": {"this_property": ["Our DFT code, r²SCAN single point, 2 runs (10 atoms): 11 s (36 k-points) and 11 s (144 k-points) on 4 vCPUs (AMD EPYC).", "Our DFT code, r²SCAN single point with band energies, 2 runs (10 atoms, 36 k-points): 9 s (bands at 19 k-points) and 16 s (bands at 49 k-points) on 4 vCPUs (AMD EPYC).", "Our DFT code, HSE06 single point with band energies (10 atoms, 75 k-points, bands at 2 k-points): 58 s on 16 vCPUs (AMD EPYC).", "Our DFT code, r²SCAN single point with band energies (10 atoms, 75 k-points, bands at 4 k-points): 7 s on 4 vCPUs (AMD EPYC).", "Our DFT code, r²SCAN DFPT Γ-point phonons, permittivity and Born charges with their ground state (10 atoms, 75 k-points, further k-points of its own for the field's response): 44 s on 16 vCPUs (AMD EPYC).", "pydefect, finite-size charge corrections, 21 runs: 2 to 3 s each on 4 vCPUs (Intel Xeon), summing to 43 s.", "Its runs, timed or not, include those on the perfect crystal, and any on an element, but not those behind its hull of competing phases."]}}